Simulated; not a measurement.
{"formula": "W2MoTe2Se4", "space_group": "P3m1", "property": "electronic permittivity and Born charges", "method": {"name": "HSE06 perturbation theory, with the ions held, on the structure from r²SCAN+rVV10", "program": "dft", "known_error": "In our tests of HSE06 on 19 crystals without moments, the electronic permittivity was typically 2% from the measured one, and at worst 35% too low."}, "notes": ["The indices and the reflectance, at normal incidence, hold well below the gap and above the vibrations, and the polarisability is by Clausius and Mossotti's relation. A single permittivity is a mean over directions, and the single index and the reflectance follow from the mean electronic permittivity. The principal indices are listed lowest first, and the birefringence is their spread.", "Tensors have x along a and y in the plane of a and b, and a Born tensor is that of the atom at its site's listed position, with a row for each direction of the field. An element's sites are numbered in the structure's order.", "The structure's stability wasn't tested in HSE06.", "The values leave out spin–orbit coupling.", "The remaining notes are on the crystal's structure and ground state.", "Without spin–orbit coupling, a narrow gap in r²SCAN+rVV10 of a compound of Sb, Te, Hg or Tl can be too wide as well as too narrow."], "caution": "Some of these results are doubtful; see the notes after them.", "structure": {"cell": {"a": 3.372, "c": 20.933}, "sites": [["W", "1a", 0, 0, 0], ["W", "1b", "1/3", "2/3", 0.311], ["Mo", "1a", 0, 0, 0.6403], ["Te", "1b", "1/3", "2/3", 0.5514], ["Te", "1b", "1/3", "2/3", 0.7292], ["Se", "1a", 0, 0, 0.2327], ["Se", "1a", 0, 0, 0.3894], ["Se", "1b", "1/3", "2/3", 0.0784], ["Se", "1b", "1/3", "2/3", 0.9216]], "relaxed_in": "r²SCAN+rVV10", "starting_structure": "a calculated one from the Alexandria database"}, "values": {"electronic_permittivity": 12.2, "refractive_index": 3.49, "principal_refractive_indices": [2.398, 3.926, 3.926], "birefringence": 1.528, "reflectance_below_the_gap": 0.308, "electronic_polarisability_Å3_per_formula_unit": 38.8, "electronic_permittivity_tensor": [[15.4, 0, 0], [0, 15.4, 0], [0, 0, 5.75]], "born_charges_e": [{"site": "W1", "mean": -0.96, "tensor": [[-1.15, 0, 0], [0, -1.15, 0], [0, 0, -0.58]]}, {"site": "W2", "mean": -1.0, "tensor": [[-1.18, 0, 0], [0, -1.18, 0], [0, 0, -0.64]]}, {"site": "Mo", "mean": -2.46, "tensor": [[-3.31, 0, 0], [0, -3.31, 0], [0, 0, -0.75]]}, {"site": "Te1", "mean": 1.22, "tensor": [[1.66, 0, 0], [0, 1.66, 0], [0, 0, 0.35]]}, {"site": "Te2", "mean": 1.22, "tensor": [[1.65, 0, 0], [0, 1.65, 0], [0, 0, 0.37]]}, {"site": "Se1", "mean": 0.5, "tensor": [[0.59, 0, 0], [0, 0.59, 0], [0, 0, 0.31]]}, {"site": "Se2", "mean": 0.5, "tensor": [[0.59, 0, 0], [0, 0.59, 0], [0, 0, 0.33]]}, {"site": "Se3", "mean": 0.49, "tensor": [[0.58, 0, 0], [0, 0.58, 0], [0, 0, 0.29]]}, {"site": "Se4", "mean": 0.48, "tensor": [[0.57, 0, 0], [0, 0.57, 0], [0, 0, 0.3]]}]}, "ground_state": {"method": "r²SCAN+rVV10", "program": "dft", "energy_above_hull_meV_per_atom": 40, "magnetic_order": "none"}, "notes_on_the_results": {"notes": ["Those differ slightly, which adds to the error of any difference between the runs, and can by itself fail a check.", "The field's k-mesh was a little too coarse. So HSE06's response is corrected by two thirds of the change that r²SCAN shows from that mesh to a converged one, since HSE06's electronic permittivity changed by about that share in our tests. Uncorrected, the mean electronic permittivity is 11.99.", "Where the gap without exact exchange is narrow or closed, as it is here, HSE06's electronic permittivity can be far off.", "The remaining notes are on the crystal's structure and ground state.", "In a separate calculation of its elastic constants at 0 K, a strain lowered the structure's energy, so it came out mechanically unstable. These values are for it undistorted."]}, "run_times": {"this_property": ["HSE06 single point (9 atoms, 98 k-points): 61 s on 16 vCPUs (Intel Xeon).", "HSE06 DFPT permittivity and Born charges with their ground state (9 atoms, 98 k-points): 13 min on 32 vCPUs (Intel Xeon).", "r²SCAN DFPT permittivity and Born charges with their ground state (9 atoms, 98 k-points): 2.0 min on 16 vCPUs (Intel Xeon).", "r²SCAN DFPT permittivity and Born charges with their ground state (9 atoms, 144 k-points, further k-points of its own for the field's response): 78 s on 16 vCPUs (Intel Xeon).", "Together these used 8.0 vCPU-hours."]}}